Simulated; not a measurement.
{"subject": "A step of wet etching: the Si–N bond of SiF₃–NH₂, attacked in water by H₃O⁺ (hydrolysis), with 3 further water molecules", "context": "The cluster is a free molecule that stands for one site of silicon nitride, with no lattice to hold it. The etchant is met in acid baths. Clusters and etchants are crossed systematically, so this needn't be a workable etch, and one step's rate isn't a film's etch rate.", "cluster_smiles": "F[Si:1](F)(F)[NH2:2]", "etchant_smiles": "[OH3+:3]", "numbered_atoms": "1 is the centre, 2 leaves it, and 3 or an atom like it attacks. Protons on N, O, S and halogens are free to move, so the names are of the starting forms.", "total_charge": 1, "method": {"search": "A learned potential (OrbMol-v2), with a correction for the solvent that we fitted to DFT, searched at random for the complexes, intermediates and saddles, with protons passing directly or by way of the other molecules. It kept only paths on which the named etchant breaks the named bond, though a water may bind the centre too, and which leave the cluster's other bonds whole. So an attack by another of the molecules, on another bond or on a capping group may be faster. Most of that search ran on a quicker network that we taught to copy the potential, which then refined the lowest. All structures are closed shells, so no path by way of radicals, or of the solid's own electrons and holes, was searched.", "structures_and_vibrations": "B3LYP-D4 in PySCF, in a C-PCM continuum of water with SMD's radii (but at least 2 Å for metals), then converged the lowest candidates, followed each saddle downhill to both its ends by relaxations in short steps, and gave the vibrations, by differences of its forces. Its basis is def2-SVP on H to F, and def2-TZVP on heavier atoms without the main groups' f functions, with diffuse functions on N, chalcogens and halogens. Every structure, vibration and energy here is from DFT or beyond. ", "energies": "Final energies are single points by PySCF, in the def2-TZVPD basis with density fitting, in SMD's continuum of water at 25 °C, with SMD18's radii for Br and I and at least 2 Å for each metal. Elements past Kr have def2's scalar-relativistic core potentials, and there is no other relativity, no spin–orbit coupling and no counterpoise correction. The second continuum is C-PCM, with 1.2 times the van der Waals radii (1.32 Å for H, and at least 2.4 Å for metals) and no surface tensions. The values in a vacuum are on the same structures. There most ions with two or more negative charges don't bind their last electrons, which only the basis holds in. CCSD(T) is a composite estimate of its basis limit in a vacuum, with ωB97M-V's solvation energy added: Hartree–Fock in quadruple zeta, MP2's correlation extrapolated from triple and quadruple zeta (both by PySCF), and Psi4's DLPNO-CCSD(T) less its local MP2 in triple zeta, with its normal cut-offs, but for a tight one on pairs and looser ones on triples. The bases are jun-cc-pV(n+d)Z for H, B to F and Al to Cl, cc-pwCVnZ for the d block, and aug-cc-pwCVnZ less its highest diffuse shell for the heavier p block, with core potentials from Cu on. The d block's outer cores and the heavier p block's d shells are correlated, and other cores are frozen. On 14 small reactions of ours, the local approximation was 0.014 eV (0.6% of their mean size) from canonical CCSD(T) on average, and at most 0.04 eV (3%), and bound every complex a little too weakly.", "charges_and_bond_orders": "Charges, Wiberg's bond orders (both in intrinsic atomic orbitals) and frontier levels are ωB97M-V's in SMD. Atoms are numbered by their lines in that point's own structure, and angles are in degrees.", "free_energies": "A free energy adds to each method's energy the zero-point and thermal terms of a rigid rotor and harmonic oscillator, with Grimme's free-rotor entropy for soft modes, at 1 mol/L. Each state is the lowest arrangement that was found for it, with no symmetry number or entropy of conformers, so values are for one bond. Changes of conformer and of hydrogen bonds, the moves of protons away from an intermediate's centre or within the reactants' and products' complexes, and a metal's uptake of water are all taken to be fast.", "barriers_and_rates": "The barrier is the largest rise in free energy along the path, from the separate reactants, their complex, or any intermediate that is reached before that rise's top. B3LYP-D4, with estimated thermal terms, judges which minima off the path are so reached. But where such a minimum seemed deep enough to raise the barrier, and its way in lay within about 30 kJ/mol of that top, ωB97M-V at 25 °C settles it for all methods. Every method's barrier is along the path that is lowest by ωB97M-V, which needn't be its own lowest. Rates are Eyring's, with no tunnelling or recrossing. The continuum is that of pure water at 25 °C at every temperature, which is a rough stand-in for a hot or concentrated bath, and its own entropy is counted in the energy. Bringing molecules together costs a gas's entropy here, so a barrier from the separate reactants probably grows too fast with temperature, by roughly 15 kJ/mol in 100 K, and these rates give no reliable activation energy."}, "known_errors": "These calculations missed their check against measurements, in every method. On 31 measured rates of molecules in water, ωB97M-V's barriers are 13 kJ/mol (17%) off on average, which is over a hundredfold in rate. It orders 49 of 53 clearly different pairs of molecules' rates rightly, but its differences are about as far off as the measured ones are large. Against 19 etch rates of Si, Ge and their compounds, each taken as one site's barrier, it's 27 kJ/mol (30%) off, and orders only 16 of 21 clear pairs rightly, so it doesn't predict selectivities. Its 22 activation energies are 30 kJ/mol (51%) too low on average. No molecule tested an oxidation, fluoride's attack on Si, or any bond of Si or Ge but Si–O, and nothing tested HfO₂, ZrO₂, a low-k film or any III–V compound but AlN. For Si–N bonds, ωB97M-V's barriers are 38 kJ/mol (40%) too low on average against six etch rates of silicon nitride, and they wrongly make it faster than silica in dilute HF. H₃O⁺ has to stay beside the bond, and one of its own few waters attacks, so its barrier is probably higher than in a bath. Water's own path also runs in such a bath, so a barrier above water's doesn't mean that this etchant slows the step. In our own tests, three new searches in place of the one, with an earlier and less thorough way of following them up, moved 102 barriers by 4 kJ/mol (6%) on average, 13 of them by over 10, and by at most 26. Converging and vibrating the structures again in a triple-zeta basis on every atom moved 21 smaller cases' barriers by 1.2 kJ/mol (1.4%) on average, and by at most 4. The forces leave out the grid's response. Adding it, on a finer grid, moved 34 structures' free energies by 0.3 kJ/mol on average (0.4% of a typical barrier), and by at most 3.", "separate_reactants": {"about": "The zero of every level is the cluster alone at 1 mol/L, and the etchant together with its waters at 1 mol/L, each in the continuum.", "cluster": {"centre": "Si2", "centre's_charge": 2.1, "centre's_neighbours": [{"atoms": "Si2–N1", "group": "NH₂, which leaves", "length_ang": 1.658, "bond_order": 0.9, "charge": -1.08, "hydrogen_bonds_accepted": 0}, {"atoms": "Si2–F3", "group": "F", "length_ang": 1.592, "bond_order": 0.65, "charge": -0.57, "hydrogen_bonds_accepted": 0, "angle_from_the_leaving_atom": 111}, {"atoms": "Si2–F4", "group": "F", "length_ang": 1.592, "bond_order": 0.65, "charge": -0.57, "hydrogen_bonds_accepted": 0, "angle_from_the_leaving_atom": 111}, {"atoms": "Si2–F5", "group": "F", "length_ang": 1.598, "bond_order": 0.64, "charge": -0.58, "hydrogen_bonds_accepted": 0, "angle_from_the_leaving_atom": 118}], "highest_filled_eV": -10.824, "lowest_empty_eV": 0.757}, "etchant_with_its_waters": {"molecules": "H₃O⁺ + 3 H₂O", "highest_filled_eV": -12.24, "imaginary_modes_counted_as_real_per_cm": ["30i"]}}, "mechanism": "associative: the centre takes a new group, and the bond breaks afterwards", "lowest_path_found": [{"point": "the reactants' complex", "molecules": "SiH₂NF₃ + H₃O⁺ + 3 H₂O", "energy_without_thermal_terms_by_ωB97M-V_kJ_per_mol": -25.4, "centre": "Si2", "centre's_charge": 2.08, "centre's_neighbours": [{"atoms": "Si2–N5", "group": "NH₂, which leaves", "length_ang": 1.68, "bond_order": 0.85, "charge": -1.05, "hydrogen_bonds_accepted": 1}, {"atoms": "Si2–F1", "group": "F", "length_ang": 1.591, "bond_order": 0.65, "charge": -0.57, "hydrogen_bonds_accepted": 0, "angle_from_the_leaving_atom": 115}, {"atoms": "Si2–F3", "group": "F", "length_ang": 1.592, "bond_order": 0.65, "charge": -0.57, "hydrogen_bonds_accepted": 0, "angle_from_the_leaving_atom": 118}, {"atoms": "Si2–F4", "group": "F", "length_ang": 1.596, "bond_order": 0.65, "charge": -0.58, "hydrogen_bonds_accepted": 0, "angle_from_the_leaving_atom": 107}]}, {"point": "saddle 1", "what": "Between the two ends of its descents, Si2–O6 forms and H12 moves from O8 to O7.", "unstable_mode_per_cm": "124i", "that_mode_mostly_changes": ["Si2–O6"], "free_energy_at_25_C_kJ_per_mol": {"ωB97M-V": 54.3, "PBE0-D3(BJ)": 55.8, "r²SCAN-D4": 49.5, "LC-ωPBE-D3(BJ)": 57.3, "CCSD(T)": 61.8, "ωB97M-V in C-PCM": 72.1}, "energy_without_thermal_terms_by_ωB97M-V_kJ_per_mol": -16.8, "centre": "Si2", "centre's_charge": 2.01, "centre's_neighbours": [{"atoms": "Si2–N5", "group": "NH₂, which leaves", "length_ang": 1.673, "bond_order": 0.89, "charge": -1.05, "hydrogen_bonds_accepted": 0}, {"atoms": "Si2–F1", "group": "F", "length_ang": 1.614, "bond_order": 0.62, "charge": -0.59, "hydrogen_bonds_accepted": 0, "angle_from_the_leaving_atom": 123}, {"atoms": "Si2–F3", "group": "F", "length_ang": 1.636, "bond_order": 0.58, "charge": -0.61, "hydrogen_bonds_accepted": 0, "angle_from_the_leaving_atom": 99}, {"atoms": "Si2–F4", "group": "F", "length_ang": 1.612, "bond_order": 0.62, "charge": -0.59, "hydrogen_bonds_accepted": 0, "angle_from_the_leaving_atom": 123}, {"atoms": "Si2–O6", "group": "OH₂", "length_ang": 2.201, "bond_order": 0.24, "charge": -0.68, "hydrogen_bonds_accepted": 1, "angle_from_the_leaving_atom": 83}], "other_changing_bonds": [{"atoms": "O7–H12", "length_ang": 1.336, "bond_order": 0.31}, {"atoms": "O8–H12", "length_ang": 1.112, "bond_order": 0.52}]}, {"point": "intermediate 1", "what": "an adduct", "molecules": "SiH₄NOF₃ + H₃O⁺ + 2 H₂O", "free_energy_at_25_C_kJ_per_mol": {"ωB97M-V": 37.6, "PBE0-D3(BJ)": 35.6, "r²SCAN-D4": 32.0, "LC-ωPBE-D3(BJ)": 37.9, "CCSD(T)": 43.8, "ωB97M-V in C-PCM": 46.5}, "energy_without_thermal_terms_by_ωB97M-V_kJ_per_mol": -36.6, "centre": "Si2", "centre's_charge": 2.01, "centre's_neighbours": [{"atoms": "Si2–N5", "group": "NH₂, which leaves", "length_ang": 1.727, "bond_order": 0.75, "charge": -1.01, "hydrogen_bonds_accepted": 1}, {"atoms": "Si2–F1", "group": "F", "length_ang": 1.622, "bond_order": 0.61, "charge": -0.59, "hydrogen_bonds_accepted": 0, "angle_from_the_leaving_atom": 119}, {"atoms": "Si2–F3", "group": "F", "length_ang": 1.656, "bond_order": 0.56, "charge": -0.62, "hydrogen_bonds_accepted": 0, "angle_from_the_leaving_atom": 95}, {"atoms": "Si2–F4", "group": "F", "length_ang": 1.618, "bond_order": 0.62, "charge": -0.59, "hydrogen_bonds_accepted": 0, "angle_from_the_leaving_atom": 125}, {"atoms": "Si2–O7", "group": "OH₂", "length_ang": 1.947, "bond_order": 0.37, "charge": -0.7, "hydrogen_bonds_accepted": 0, "angle_from_the_leaving_atom": 86}], "imaginary_modes_counted_as_real_per_cm": ["51i"]}, {"point": "saddle 2", "what": "Between the two ends of its descents, H19 moves from O9 to N5.", "unstable_mode_per_cm": "831i", "that_mode_mostly_changes": ["N5–H19", "O9–H19"], "free_energy_at_25_C_kJ_per_mol": {"ωB97M-V": 33.4, "PBE0-D3(BJ)": 28.1, "r²SCAN-D4": 22.9, "LC-ωPBE-D3(BJ)": 31.1, "CCSD(T)": 39.8, "ωB97M-V in C-PCM": 38.5}, "energy_without_thermal_terms_by_ωB97M-V_kJ_per_mol": -33.1, "note": "By ωB97M-V, with the thermal terms, it lies under a neighbouring minimum, and so is no barrier from that side.", "centre": "Si2", "centre's_charge": 2.04, "centre's_neighbours": [{"atoms": "Si2–N5", "group": "NH₂, which leaves", "length_ang": 1.762, "bond_order": 0.67, "charge": -0.93, "hydrogen_bonds_accepted": 1}, {"atoms": "Si2–F1", "group": "F", "length_ang": 1.617, "bond_order": 0.62, "charge": -0.59, "hydrogen_bonds_accepted": 0, "angle_from_the_leaving_atom": 117}, {"atoms": "Si2–F3", "group": "F", "length_ang": 1.652, "bond_order": 0.57, "charge": -0.62, "hydrogen_bonds_accepted": 0, "angle_from_the_leaving_atom": 94}, {"atoms": "Si2–F4", "group": "F", "length_ang": 1.614, "bond_order": 0.63, "charge": -0.58, "hydrogen_bonds_accepted": 0, "angle_from_the_leaving_atom": 124}, {"atoms": "Si2–O7", "group": "OH₂", "length_ang": 1.91, "bond_order": 0.39, "charge": -0.7, "hydrogen_bonds_accepted": 0, "angle_from_the_leaving_atom": 86}], "other_changing_bonds": [{"atoms": "N5–H19", "length_ang": 1.329, "bond_order": 0.4}, {"atoms": "O9–H19", "length_ang": 1.192, "bond_order": 0.44}]}, {"point": "intermediate 2", "what": "an adduct", "molecules": "SiH₅NOF₃⁺ + 3 H₂O", "free_energy_at_25_C_kJ_per_mol": {"ωB97M-V": -13.0, "PBE0-D3(BJ)": -14.5, "r²SCAN-D4": -21.2, "LC-ωPBE-D3(BJ)": -14.9, "CCSD(T)": -12.7, "ωB97M-V in C-PCM": -15.1}, "energy_without_thermal_terms_by_ωB97M-V_kJ_per_mol": -81.5, "centre": "Si2", "centre's_charge": 2.06, "centre's_neighbours": [{"atoms": "Si2–N5", "group": "NH₃, which leaves", "length_ang": 1.906, "bond_order": 0.5, "charge": -0.77, "hydrogen_bonds_accepted": 0}, {"atoms": "Si2–F1", "group": "F", "length_ang": 1.619, "bond_order": 0.61, "charge": -0.58, "hydrogen_bonds_accepted": 0, "angle_from_the_leaving_atom": 88}, {"atoms": "Si2–F3", "group": "F", "length_ang": 1.615, "bond_order": 0.62, "charge": -0.59, "hydrogen_bonds_accepted": 0, "angle_from_the_leaving_atom": 89}, {"atoms": "Si2–F4", "group": "F", "length_ang": 1.615, "bond_order": 0.62, "charge": -0.59, "hydrogen_bonds_accepted": 0, "angle_from_the_leaving_atom": 89}, {"atoms": "Si2–O8", "group": "OH₂", "length_ang": 1.757, "bond_order": 0.54, "charge": -0.73, "hydrogen_bonds_accepted": 0, "angle_from_the_leaving_atom": 177}]}, {"point": "saddle 3", "what": "Between the two ends of its descents, H18 moves from O8 to O9.", "unstable_mode_per_cm": "454i", "that_mode_mostly_changes": ["O8–H18", "O9–H18"], "free_energy_at_25_C_kJ_per_mol": {"ωB97M-V": -12.0, "PBE0-D3(BJ)": -15.2, "r²SCAN-D4": -23.0, "LC-ωPBE-D3(BJ)": -15.3, "CCSD(T)": -9.1, "ωB97M-V in C-PCM": -12.3}, "energy_without_thermal_terms_by_ωB97M-V_kJ_per_mol": -76.2, "centre": "Si2", "centre's_charge": 2.04, "centre's_neighbours": [{"atoms": "Si2–N5", "group": "NH₃, which leaves", "length_ang": 1.926, "bond_order": 0.48, "charge": -0.77, "hydrogen_bonds_accepted": 0}, {"atoms": "Si2–F1", "group": "F", "length_ang": 1.627, "bond_order": 0.59, "charge": -0.59, "hydrogen_bonds_accepted": 0, "angle_from_the_leaving_atom": 87}, {"atoms": "Si2–F3", "group": "F", "length_ang": 1.622, "bond_order": 0.61, "charge": -0.59, "hydrogen_bonds_accepted": 0, "angle_from_the_leaving_atom": 88}, {"atoms": "Si2–F4", "group": "F", "length_ang": 1.623, "bond_order": 0.61, "charge": -0.59, "hydrogen_bonds_accepted": 0, "angle_from_the_leaving_atom": 87}, {"atoms": "Si2–O8", "group": "OH", "length_ang": 1.719, "bond_order": 0.6, "charge": -0.8, "hydrogen_bonds_accepted": 1, "angle_from_the_leaving_atom": 176}], "other_changing_bonds": [{"atoms": "O8–H18", "length_ang": 1.229, "bond_order": 0.39}, {"atoms": "O9–H18", "length_ang": 1.185, "bond_order": 0.44}], "other_imaginary_modes_counted_as_real_per_cm": ["154i"]}, {"point": "intermediate 3", "what": "an adduct", "molecules": "SiH₄NOF₃ + H₃O⁺ + 2 H₂O", "free_energy_at_25_C_kJ_per_mol": {"ωB97M-V": -26.4, "PBE0-D3(BJ)": -28.1, "r²SCAN-D4": -31.7, "LC-ωPBE-D3(BJ)": -28.8, "CCSD(T)": -23.5, "ωB97M-V in C-PCM": -21.1}, "energy_without_thermal_terms_by_ωB97M-V_kJ_per_mol": -102.0, "centre": "Si2", "centre's_charge": 2.04, "centre's_neighbours": [{"atoms": "Si2–N5", "group": "NH₃, which leaves", "length_ang": 1.924, "bond_order": 0.47, "charge": -0.78, "hydrogen_bonds_accepted": 0}, {"atoms": "Si2–F1", "group": "F", "length_ang": 1.628, "bond_order": 0.6, "charge": -0.6, "hydrogen_bonds_accepted": 0, "angle_from_the_leaving_atom": 87}, {"atoms": "Si2–F3", "group": "F", "length_ang": 1.628, "bond_order": 0.6, "charge": -0.6, "hydrogen_bonds_accepted": 0, "angle_from_the_leaving_atom": 87}, {"atoms": "Si2–F4", "group": "F", "length_ang": 1.668, "bond_order": 0.56, "charge": -0.62, "hydrogen_bonds_accepted": 0, "angle_from_the_leaving_atom": 179}, {"atoms": "Si2–O9", "group": "OH", "length_ang": 1.666, "bond_order": 0.69, "charge": -0.86, "hydrogen_bonds_accepted": 1, "angle_from_the_leaving_atom": 88}]}, {"point": "saddle 4", "what": "Between the two ends of its descents, Si2–N5 breaks, H13 moves from O6 to N5, H18 moves from O8 to O9 and H20 moves from O9 to O6.", "unstable_mode_per_cm": "188i", "that_mode_mostly_changes": ["N5–H13", "Si2–N5"], "free_energy_at_25_C_kJ_per_mol": {"ωB97M-V": 20.2, "PBE0-D3(BJ)": 20.8, "r²SCAN-D4": 13.5, "LC-ωPBE-D3(BJ)": 25.8, "CCSD(T)": 22.5, "ωB97M-V in C-PCM": 23.9}, "energy_without_thermal_terms_by_ωB97M-V_kJ_per_mol": -40.9, "centre": "Si2", "centre's_charge": 2.12, "centre's_neighbours": [{"atoms": "Si2–N5", "group": "NH₃, which leaves", "length_ang": 2.877, "bond_order": 0.08, "charge": -0.86, "hydrogen_bonds_accepted": 1}, {"atoms": "Si2–F1", "group": "F", "length_ang": 1.591, "bond_order": 0.65, "charge": -0.57, "hydrogen_bonds_accepted": 0, "angle_from_the_leaving_atom": 177}, {"atoms": "Si2–F3", "group": "F", "length_ang": 1.591, "bond_order": 0.65, "charge": -0.56, "hydrogen_bonds_accepted": 1, "angle_from_the_leaving_atom": 77}, {"atoms": "Si2–F4", "group": "F", "length_ang": 1.584, "bond_order": 0.66, "charge": -0.56, "hydrogen_bonds_accepted": 0, "angle_from_the_leaving_atom": 77}, {"atoms": "Si2–O6", "group": "OH", "length_ang": 1.608, "bond_order": 0.79, "charge": -0.88, "hydrogen_bonds_accepted": 1, "angle_from_the_leaving_atom": 72}], "other_changing_bonds": [{"atoms": "N5–H13", "length_ang": 2.078, "bond_order": 0.05}, {"atoms": "O8–H18", "length_ang": 1.058, "bond_order": 0.59}, {"atoms": "O9–H18", "length_ang": 1.443, "bond_order": 0.24}]}, {"point": "the products' complex", "molecules": "SiH₂O₂F₃⁻ + NH₄⁺ + H₃O⁺ + H₂O", "energy_without_thermal_terms_by_ωB97M-V_kJ_per_mol": -134.1, "centre": "Si2", "centre's_charge": 2.02, "centre's_neighbours": [{"atoms": "Si2–N5", "group": "NH₄, which leaves", "length_ang": 3.794, "bond_order": 0, "charge": -0.61, "hydrogen_bonds_accepted": 0}, {"atoms": "Si2–F1", "group": "F", "length_ang": 1.701, "bond_order": 0.51, "charge": -0.65, "hydrogen_bonds_accepted": 0}, {"atoms": "Si2–F3", "group": "F", "length_ang": 1.687, "bond_order": 0.51, "charge": -0.65, "hydrogen_bonds_accepted": 0}, {"atoms": "Si2–F4", "group": "F", "length_ang": 1.637, "bond_order": 0.6, "charge": -0.6, "hydrogen_bonds_accepted": 0}, {"atoms": "Si2–O7", "group": "OH", "length_ang": 1.692, "bond_order": 0.64, "charge": -0.83, "hydrogen_bonds_accepted": 1}, {"atoms": "Si2–O8", "group": "OH", "length_ang": 1.671, "bond_order": 0.69, "charge": -0.89, "hydrogen_bonds_accepted": 1}], "imaginary_modes_counted_as_real_per_cm": ["12i"]}], "barrier": {"at_25_C_kJ_per_mol": {"ωB97M-V": 59.8, "PBE0-D3(BJ)": 55.8, "r²SCAN-D4": 57.5, "LC-ωPBE-D3(BJ)": 66.2, "CCSD(T)": 61.8, "ωB97M-V in C-PCM": 72.1}, "range_over_the_methods_kJ_per_mol": 16.3, "that_range_as_percent_of_ωB97M-V's_barrier": 27, "by_ωB97M-V_it_runs": "from intermediate 4, a side well that is reached more easily than that top, to saddle 4", "its_parts_by_ωB97M-V_kJ_per_mol": {"energy_in_a_vacuum": 30.1, "the_continuum": 53.5, "zero_point_energy": -14.3, "thermal_enthalpy": 4.8, "minus_T_times_entropy": -14.3}, "the_same_rise_by_the_structures'_B3LYP-D4_kJ_per_mol": 52.5}, "rates": [{"celsius": 25, "barrier_by_ωB97M-V_kJ_per_mol": 59.8, "log10_of_the_rate_per_second_with_1_mol_per_L_of_etchant": {"ωB97M-V": 2.3, "PBE0-D3(BJ)": 3.0, "r²SCAN-D4": 2.7, "LC-ωPBE-D3(BJ)": 1.2, "CCSD(T)": 2.0, "ωB97M-V in C-PCM": 0.2}}, {"celsius": 80, "barrier_by_ωB97M-V_kJ_per_mol": 65.7, "log10_of_the_rate_per_second_with_1_mol_per_L_of_etchant": {"ωB97M-V": 3.1, "PBE0-D3(BJ)": 2.9, "r²SCAN-D4": 3.9, "LC-ωPBE-D3(BJ)": 2.7, "CCSD(T)": 2.0, "ωB97M-V in C-PCM": 0.5}}, {"celsius": 160, "barrier_by_ωB97M-V_kJ_per_mol": 82.2, "log10_of_the_rate_per_second_with_1_mol_per_L_of_etchant": {"ωB97M-V": 3.0, "PBE0-D3(BJ)": 2.9, "r²SCAN-D4": 3.6, "LC-ωPBE-D3(BJ)": 2.7, "CCSD(T)": 2.1, "ωB97M-V in C-PCM": 0.9}}], "another_path": {"mechanism": "associative: the centre takes a new group, and the bond breaks afterwards", "points": ["the reactants' complex", {"point": "held point 1", "what": "No lower saddle was found for this part, in which Si2–O8 forms. In its place this is the structure relaxed with Si2–O8 held apart, from which DFT falls to the bonded side when it's let go.", "force_left_on_that_bond_eV_per_ang": 0.04, "free_energy_at_25_C_kJ_per_mol": {"PBE0-D3(BJ)": 51.7, "r²SCAN-D4": 50.1, "LC-ωPBE-D3(BJ)": 58.4, "CCSD(T)": 55.4, "ωB97M-V in C-PCM": 51.3}, "energy_without_thermal_terms_by_ωB97M-V_kJ_per_mol": -7.6, "centre": "Si2", "centre's_charge": 2.15, "centre's_neighbours": [{"atoms": "Si2–N5", "group": "NH₃, which leaves", "length_ang": 1.754, "bond_order": 0.66, "charge": -0.87, "hydrogen_bonds_accepted": 0}, {"atoms": "Si2–F1", "group": "F", "length_ang": 1.571, "bond_order": 0.69, "charge": -0.55, "hydrogen_bonds_accepted": 0, "angle_from_the_leaving_atom": 110}, {"atoms": "Si2–F3", "group": "F", "length_ang": 1.575, "bond_order": 0.69, "charge": -0.55, "hydrogen_bonds_accepted": 0, "angle_from_the_leaving_atom": 108}, {"atoms": "Si2–F4", "group": "F", "length_ang": 1.572, "bond_order": 0.69, "charge": -0.55, "hydrogen_bonds_accepted": 0, "angle_from_the_leaving_atom": 111}, {"atoms": "Si2–O8", "group": "OH₂", "length_ang": 3.369, "bond_order": 0, "charge": -0.77, "hydrogen_bonds_accepted": 1, "angle_from_the_leaving_atom": 75}]}, "intermediate 2", "saddle 3", "intermediate 3", "saddle 4", "the products' complex"], "barrier_at_25_C_kJ_per_mol": {"ωB97M-V": 59.8, "PBE0-D3(BJ)": 54.5, "r²SCAN-D4": 57.5, "LC-ωPBE-D3(BJ)": 66.2, "CCSD(T)": 56.4, "ωB97M-V in C-PCM": 61.4}}, "other_minima": [{"point": "intermediate 4", "what": "an adduct", "molecules": "SiH₇NO₂F₃⁺ + 2 H₂O", "free_energy_at_25_C_kJ_per_mol": {"ωB97M-V": -39.6, "PBE0-D3(BJ)": -33.8, "r²SCAN-D4": -44.0, "LC-ωPBE-D3(BJ)": -40.4, "CCSD(T)": -33.9}, "energy_without_thermal_terms_by_ωB97M-V_kJ_per_mol": -124.5, "centre": "Si2", "centre's_charge": 1.98, "centre's_neighbours": [{"atoms": "Si2–N5", "group": "NH₃, which leaves", "length_ang": 1.908, "bond_order": 0.48, "charge": -0.77, "hydrogen_bonds_accepted": 0}, {"atoms": "Si2–F1", "group": "F", "length_ang": 1.659, "bond_order": 0.54, "charge": -0.63, "hydrogen_bonds_accepted": 0, "angle_from_the_leaving_atom": 91}, {"atoms": "Si2–F3", "group": "F", "length_ang": 1.666, "bond_order": 0.53, "charge": -0.63, "hydrogen_bonds_accepted": 0, "angle_from_the_leaving_atom": 91}, {"atoms": "Si2–F4", "group": "F", "length_ang": 1.661, "bond_order": 0.55, "charge": -0.63, "hydrogen_bonds_accepted": 0, "angle_from_the_leaving_atom": 90}, {"atoms": "Si2–O6", "group": "OH₂", "length_ang": 1.88, "bond_order": 0.41, "charge": -0.69, "hydrogen_bonds_accepted": 0, "angle_from_the_leaving_atom": 88}, {"atoms": "Si2–O9", "group": "OH₂", "length_ang": 1.828, "bond_order": 0.46, "charge": -0.69, "hydrogen_bonds_accepted": 0, "angle_from_the_leaving_atom": 179}]}], "net_reaction": {"about": "That bond's reaction with the neutral reagent, between separate molecules in the continuum with no explicit water, each at 1 mol/L but for water, which is pure. Against eight measured equilibria, ωB97M-V's net reactions are 28 kJ/mol (109%) too favourable for the four in which HF replaces a borate's OH, and 6 (47%) off on average for the rest.", "smiles": "N[Si](F)(F)F + O >> N + O[Si](F)(F)F", "free_energy_at_25_C_kJ_per_mol": {"ωB97M-V": -31.1, "PBE0-D3(BJ)": -29.2, "r²SCAN-D4": -34.6, "LC-ωPBE-D3(BJ)": -27.1, "CCSD(T)": -33.2, "ωB97M-V in C-PCM": -37.5}, "energy_without_thermal_terms_by_ωB97M-V_kJ_per_mol": -23.5}, "other_saddles_or_held_points": {"about": "These are the structures' own B3LYP-D4 energies, with no thermal terms, above the reactants' complex. None is on the paths above.", "list": [{"between": ["intermediate 4", "intermediate 2"], "is_a_saddle": true, "energy_kJ_per_mol": -35.3, "changing_bonds_ang": ["Si–O 3.13"]}, {"between": ["the products' complex", "intermediate 4"], "is_a_saddle": true, "energy_kJ_per_mol": 14.8, "changing_bonds_ang": ["Si–N 3.27", "O–H 1.04", "O–H 1.51"]}, {"between": ["the reactants' complex", "intermediate 3"], "is_a_saddle": true, "energy_kJ_per_mol": 21.6, "changing_bonds_ang": ["Si–O 2.94"]}]}, "starts_in_the_search": 8168, "doubts": ["Some of these results are doubtful; see the notes after them."], "series": ["Si–NH₂, with NH₂ or F on the centre, in which what changes is the number of F groups on the centre", "SiF₃ bound to N, in which what changes is the group that leaves", "MF₃–NH₂, in which what changes is the element M", "SiF₃–NH₂ with each etchant"], "structures_ang": {"the separate cluster": ["N 0.989 -0.352 -0.155", "Si -0.538 0.251 0.074", "F -1.089 0.936 -1.254", "F -0.552 1.334 1.240", "F -1.686 -0.782 0.483", "H 1.263 -0.832 -1.011", "H 1.614 -0.554 0.624"], "the reactants' complex": ["F 0.675 1.166 1.161", "Si -0.690 1.941 0.906", "F -1.541 1.792 2.243", "F -0.278 3.482 0.845", "N -1.445 1.574 -0.549", "O 2.848 -1.659 0.470", "O 0.537 -1.669 -0.669", "O -1.246 -0.923 1.081", "O 0.491 0.306 -2.283", "H -2.039 0.746 -0.600", "H -1.871 2.351 -1.058", "H 1.446 -1.675 -0.200", "H 3.105 -2.528 0.822", "H 2.869 -1.062 1.236", "H 0.542 -0.905 -1.366", "H -0.167 -1.429 0.023", "H -2.139 -1.270 0.921", "H -1.023 -1.209 1.982", "H -0.173 0.868 -1.816", "H 0.100 0.103 -3.148"], "saddle 1": ["F -0.071 2.191 -2.098", "Si -0.916 2.106 -0.726", "F -2.169 3.044 -1.202", "F -0.276 3.139 0.334", "N -1.767 0.738 -0.276", "O 0.821 0.922 -0.073", "O -0.108 -2.391 0.945", "O 0.449 -0.376 2.208", "O 0.872 -1.397 -1.395", "H -2.778 0.709 -0.373", "H -1.375 -0.107 0.124", "H 0.214 -1.339 1.702", "H 0.943 0.097 -0.628", "H 1.652 1.421 -0.140", "H 0.250 -2.177 0.045", "H 0.347 -3.197 1.239", "H 1.251 -0.486 2.750", "H 0.675 0.248 1.453", "H 0.270 -1.404 -2.157", "H 1.717 -1.741 -1.729"], "intermediate 1": ["F -1.029 0.956 -1.276", "Si 0.219 1.821 -0.706", "F 0.932 1.960 -2.194", "F -0.074 3.408 -0.573", "N 1.538 0.984 0.028", "O -1.279 -0.772 1.776", "O -0.646 1.709 1.035", "O 0.166 -2.472 -1.951", "O 0.810 -1.562 0.352", "H 2.414 1.002 -0.497", "H 1.728 1.180 1.012", "H -1.256 -0.943 2.733", "H -0.014 -1.428 0.912", "H -2.159 -1.061 1.480", "H -1.391 2.316 1.184", "H -0.935 0.802 1.355", "H -0.558 -1.957 -2.343", "H -0.148 -3.391 -1.950", "H 1.157 -0.599 0.177", "H 0.523 -1.953 -0.556"], "saddle 2": ["F -1.067 0.902 -1.275", "Si 0.176 1.764 -0.703", "F 0.910 1.873 -2.179", "F -0.025 3.359 -0.566", "N 1.501 0.868 0.035", "O -1.316 -0.719 1.838", "O -0.659 1.677 1.014", "O 0.205 -2.413 -2.030", "O 0.838 -1.540 0.372", "H 2.360 0.880 -0.523", "H 1.738 1.159 0.988", "H -1.283 -0.845 2.801", "H 0.019 -1.453 0.922", "H -2.205 -1.006 1.570", "H -1.368 2.319 1.192", "H -0.964 0.776 1.365", "H -0.549 -1.921 -2.392", "H -0.051 -3.347 -2.095", "H 1.178 -0.413 0.186", "H 0.561 -1.919 -0.520"], "intermediate 2": ["F 0.134 1.211 -1.068", "Si -0.789 0.762 0.184", "F -0.940 1.618 1.545", "F -1.690 -0.567 0.013", "N -2.208 1.791 -0.565", "O 1.550 -0.642 -2.968", "O 0.466 -1.022 3.268", "O 0.571 -0.109 0.876", "O 1.875 -1.725 -0.519", "H -2.453 1.482 -1.514", "H -3.069 1.731 -0.008", "H 2.366 -0.397 -3.432", "H -1.977 2.789 -0.636", "H 1.147 0.203 -2.708", "H 0.463 -0.318 3.937", "H -0.342 -1.533 3.438", "H 0.508 -0.461 1.837", "H 1.111 -0.803 0.291", "H 1.805 -1.403 -1.459", "H 1.472 -2.608 -0.510"], "saddle 3": ["F -1.250 0.273 0.957", "Si 0.376 0.306 0.989", "F 1.148 1.454 0.141", "F 1.292 -0.591 1.984", "N 0.212 1.573 2.429", "O 2.779 -1.838 -0.983", "O -2.987 0.678 -1.468", "O 0.437 -0.874 -0.259", "O -1.109 -1.017 -2.107", "H -0.332 2.401 2.159", "H 1.124 1.916 2.752", "H -0.256 1.176 3.252", "H 3.393 -1.148 -1.283", "H 3.240 -2.274 -0.248", "H -2.956 1.510 -1.969", "H -2.730 0.920 -0.562", "H 1.338 -1.231 -0.525", "H -0.353 -0.955 -1.197", "H -1.497 -1.908 -2.141", "H -1.868 -0.370 -1.919"], "intermediate 3": ["F 0.729 -3.259 0.476", "Si 1.377 -1.914 -0.174", "F 1.738 -1.960 -1.760", "F 2.919 -2.388 0.248", "N -0.406 -1.405 -0.687", "O -1.871 1.769 2.061", "O 0.157 1.743 0.502", "O -0.616 1.353 -1.933", "O 1.471 -0.500 0.701", "H -0.840 -2.123 -1.277", "H -1.027 -1.285 0.121", "H -0.652 1.741 1.139", "H -2.115 0.881 2.372", "H -1.707 2.282 2.870", "H -0.184 1.694 -0.456", "H 0.675 0.886 0.644", "H -1.497 1.673 -2.189", "H -0.010 1.690 -2.613", "H -0.447 -0.522 -1.221", "H 2.306 -0.361 1.177"], "saddle 4": ["F -2.147 0.100 -0.705", "Si -0.858 1.020 -0.847", "F -0.581 1.547 0.629", "F -1.325 2.247 -1.734", "N 1.562 2.549 -1.138", "O 0.271 0.066 -1.483", "O 0.046 -0.506 2.709", "O -0.997 -2.368 1.341", "O 0.419 -2.606 -0.706", "H 1.084 3.404 -0.842", "H 2.327 2.408 -0.474", "H -0.311 -0.456 3.611", "H 1.105 0.572 -1.591", "H 1.997 2.769 -2.038", "H 0.030 -3.201 -1.368", "H -0.134 0.363 2.311", "H -0.600 -1.590 1.905", "H -0.421 -2.485 0.461", "H -1.902 -2.117 1.081", "H 0.434 -1.716 -1.122"], "the products' complex": ["F -1.717 0.687 2.953", "Si -1.618 0.587 1.258", "F -1.518 0.439 -0.419", "F -3.203 0.979 1.141", "N 1.100 1.773 -1.109", "O 1.646 -1.062 -1.521", "O -1.204 -1.049 1.374", "O -0.476 1.805 1.194", "O -0.258 -2.429 -0.468", "H 0.545 2.132 -1.894", "H 1.321 0.771 -1.277", "H 1.970 2.311 -1.041", "H 2.514 -1.294 -1.148", "H 1.722 -1.243 -2.473", "H -1.122 -1.412 2.269", "H 0.092 -3.263 -0.106", "H 0.547 1.863 -0.223", "H -0.202 2.173 2.047", "H 0.524 -1.910 -0.887", "H -0.663 -1.858 0.328"], "held point 1": ["F 1.866 0.524 1.421", "Si 2.029 0.852 -0.107", "F 3.536 0.632 -0.511", "F 1.642 2.349 -0.395", "N 1.038 -0.235 -1.062", "O -1.437 0.845 -1.744", "O -1.147 -1.106 2.174", "O -1.125 1.339 0.971", "O 0.288 -2.379 0.296", "H 1.513 -0.549 -1.922", "H 0.767 -1.145 -0.507", "H -2.091 0.199 -2.058", "H 1.029 -2.836 0.724", "H -1.451 1.565 -2.394", "H -1.218 -0.203 1.773", "H -2.060 -1.417 2.272", "H -1.432 1.283 0.040", "H -1.608 2.081 1.363", "H -0.253 -1.987 1.037", "H 0.116 0.189 -1.370"], "intermediate 4": ["F 1.305 -0.204 -0.587", "Si 0.559 1.186 -0.074", "F -0.396 2.445 0.453", "F 1.978 2.013 0.171", "N 0.483 1.850 -1.861", "O -1.053 0.277 -0.407", "O -1.093 -2.333 -0.334", "O 0.259 -1.939 2.038", "O 0.594 0.522 1.628", "H 1.289 1.541 -2.416", "H 0.488 2.875 -1.883", "H -0.355 1.548 -2.369", "H -1.085 -0.735 -0.410", "H -1.858 0.618 0.017", "H -1.976 -2.740 -0.314", "H -0.625 -2.764 -1.069", "H 1.099 -2.424 2.080", "H -0.194 -2.255 1.221", "H 0.477 -0.502 1.811", "H 0.104 1.020 2.305"]}, "notes_on_the_results": {"doubts": ["For saddle 3: a further imaginary mode of 154i cm⁻¹ remained, though it was pushed along that mode and relaxed again."]}, "run_times": ["search by a learned potential (OrbMol-v2) plus a model of solvation, 4 runs (13 to 20 atoms): 116 to 1,112 s each on 16 vCPUs (AMD EPYC, Intel Xeon).", "convergence of saddles, with the descents to their ends, by B3LYP-D4 in C-PCM water, in PySCF, 9 runs (20 atoms): 233 to 691 s each on 8 vCPUs (AMD EPYC).", "relaxation of the lowest candidates by B3LYP-D4 in C-PCM water, in PySCF, 9 runs (20 atoms): 32 to 330 s each on 8 vCPUs (AMD EPYC, Intel Xeon).", "vibrations by B3LYP-D4 in C-PCM water, in PySCF, 11 runs (20 atoms): 233 to 444 s each on 16 vCPUs (AMD EPYC, Intel Xeon).", "def2-TZVPD single points in PySCF, in four functionals in SMD water, and in ωB97M-V also in C-PCM and a vacuum, 20 runs (3 to 20 atoms): 14 to 509 s each on 4 vCPUs (AMD EPYC, Intel Xeon).", "relaxed scan of a bond by B3LYP-D4 in C-PCM water, in PySCF (20 atoms): 297 s on 8 vCPUs (AMD EPYC).", "search by a learned potential (OrbMol-v2) plus a model of solvation, 4 runs (3 to 7 atoms): 10 to 131 s each on 4 vCPUs (AMD EPYC).", "relaxation of the lowest candidates by B3LYP-D4 in C-PCM water, in PySCF, 5 runs (3 to 13 atoms): 16 to 107 s each on 4 vCPUs (AMD EPYC, Intel Xeon).", "vibrations by B3LYP-D4 in C-PCM water, in PySCF, 5 runs (3 to 13 atoms): 7 to 149 s each on 4 vCPUs (AMD EPYC, Intel Xeon)."]}